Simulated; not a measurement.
{"formula": "BaLaIr", "space_group": "R-3m", "property": "plasma frequency and Fermi velocity", "method": {"name": "r²SCAN+rVV10", "program": "The DFT code and BoltzTraP2 26.3.1", "known_error": "In our tests on 28 metals, its plasma frequencies missed the measured ones by 13% in the median and were mostly too high, most of all in the magnets Fe and FeSn, at 1.7 and 2.6 times the measured."}, "notes": ["BoltzTraP2 interpolated the bands from 264 irreducible k-points. The sums over the Fermi surface are at 300 K, without spin–orbit coupling. The plasma frequency is Drude's, unscreened. All electrons are taken to have one mean free path λ, which isn't calculated. Correlations that make electrons heavier are left out."], "structure": {"cell": {"a": 4.309, "c": 42.225}, "sites": [["Ba", "6c", 0, 0, 0.2161], ["La", "6c", 0, 0, 0.3757], ["Ir", "6c", 0, 0, 0.0736]], "relaxed_in": "r²SCAN+rVV10", "starting_structure": "a calculated one from the Alexandria database"}, "values": {"plasma_frequency_eV": 2.6, "rms_fermi_velocity_1e5_m_per_s": 4.48, "resistivity_times_mean_free_path_1e-16_ohm_m2": 33.8, "lowest_plasma_frequency_eV": 2.27, "highest_plasma_frequency_eV": 2.75, "resistivity_times_mean_free_path_along_best_axis_1e-16_ohm_m2": 30.3, "resistivity_times_mean_free_path_along_worst_axis_1e-16_ohm_m2": 44.1}, "ground_state": {"method": "r²SCAN+rVV10", "program": "dft", "energy_above_hull_meV_per_atom": 109, "magnetic_order": "none"}, "notes_on_the_results": {"notes": ["The plasma frequency is 2.75 eV in the ab plane and 2.27 along c, with a root mean square of 2.60. On their own k-mesh, these sums have 0.49 states per eV and atom at the Fermi level.", "The resistivity times λ is 30.3 × 10⁻¹⁶ Ω m² in the ab plane and 44.1 along c, with a harmonic mean of 33.8."]}, "run_times": {"this_property": ["r²SCAN+rVV10 single point with band energies (6 atoms, 256 k-points, bands at 49 k-points): 14 s on 4 vCPUs (Intel Xeon).", "r²SCAN+rVV10 single point with band energies, 4 runs (6 atoms, 256 k-points): from 18 s (bands at 264 k-points) to 40 s (bands at 320 k-points) on 16 vCPUs (Intel Xeon), summing to 1.9 min.", "BoltzTraP2, band interpolation and Boltzmann transport, 3 runs (6 atoms, 4 bands): from 2 s (111 irreducible k-points) to 3 s (264 irreducible k-points) on 4 vCPUs, summing to 8 s.", "Together these used 32 vCPU-minutes."]}}